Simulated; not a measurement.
{"formula": "Ti5Co4Ir", "space_group": "P4/mmm", "property": "electric field gradients and quadrupole couplings", "method": {"name": "r²SCAN", "program": "dft", "known_error": "These runs use the DFT code's usual PAW data, as the ground state did."}, "notes": ["The gradients are for atoms at rest. Vzz is the tensor's principal value of largest size. A coupling is the size of eQVzz/h, for the isotope's tabulated quadrupole moment Q (Stone, IAEA, INDC(NDS)-0833, 2021). A site's number counts its element's sites in the structure's order.", "Spin–orbit coupling is left out, which can move the gradients at and beside Ir. In our tests it moved some heavy elements' by next to nothing, and Bi's in Bi₂Se₃ by over half.", "The gradients are those of the magnetic state, whose order, uneven filling of the orbitals or slight distortion can give a site a gradient or an asymmetry that the structure's symmetry forbids. Where it makes a site's atoms differ, the largest is given. An NQR line leaves out the hyperfine field of that order, which would split it.", "The remaining notes are on the crystal's structure and ground state.", "r²SCAN puts the magnetic metals Cr, Fe and Co too low in energy beside many of their compounds, so one that has been made can seem unstable, most of all where that element is among its competing phases.", "r²SCAN can give a metal moments that are too large, or that the real one lacks, and can choose the wrong order."], "caution": "Some of these results are doubtful; see the notes after them.", "structure": {"cell": {"a": 2.997, "c": 15.217}, "sites": [["Ti", "1a", 0, 0, 0], ["Ti", "2g", 0, 0, 0.196], ["Ti", "2g", 0, 0, 0.3916], ["Co", "2h", 0.5, 0.5, 0.0973], ["Co", "2h", 0.5, 0.5, 0.2954], ["Ir", "1d", 0.5, 0.5, 0.5]], "relaxed_in": "r²SCAN", "starting_structure": "a calculated one from the Alexandria database"}, "values": {"sites": {"Ti1": {"Vzz_1e21_V_per_m2": null}, "Ti2": {"Vzz_1e21_V_per_m2": -0.48, "asymmetry": 0.0, "isotope": "49Ti", "quadrupole_coupling_size_MHz": 2.86, "highest_NQR_line_MHz": 0.612}, "Ti3": {"Vzz_1e21_V_per_m2": 0.32, "asymmetry": 0.0, "isotope": "49Ti", "quadrupole_coupling_size_MHz": 1.89, "highest_NQR_line_MHz": 0.405}, "Co1": {"Vzz_1e21_V_per_m2": -0.3, "asymmetry": 0.0, "isotope": "59Co", "quadrupole_coupling_size_MHz": 3.0, "highest_NQR_line_MHz": 0.643}, "Co2": {"Vzz_1e21_V_per_m2": 1.64, "asymmetry": 0.0, "isotope": "59Co", "quadrupole_coupling_size_MHz": 16.7, "highest_NQR_line_MHz": 3.58}, "Ir": {"Vzz_1e21_V_per_m2": -11.7, "asymmetry": 0.0, "Vzz_axis": "along c", "isotope": "191Ir", "quadrupole_coupling_size_MHz": 231, "highest_NQR_line_MHz": 116}}}, "ground_state": {"method": "r²SCAN", "program": "dft", "energy_above_hull_meV_per_atom": 14, "magnetic_order": "antiferromagnetic", "kind_of_order_is_decided_in_this_method": false}, "notes_on_the_results": {"notes": ["In 10²¹ V/m², Vzz comes out as +0.11 (asymmetry 0.00) at Ti1. That isn't given as a value, since it changes much with the k-points.", "By Löwdin's projections in the DFT code, Ir's d orbitals hold 7.98 electrons, and dxy + dx²−y² − (dxz + dyz)/2 − dz² is 0.00, with z along the axis of Vzz. These counts move charge from anions to cations, so they compare only between sites with like neighbours, and to about 0.03 electron. A positive imbalance makes Vzz more positive, but uneven p orbitals, which aren't counted, often outweigh it.", "The gradient at Ir is less sure than the known error says.", "At Ti2, Ti3, Co1 and Co2, a coarser mesh of k-points may change the gradient by up to a quarter, or by 0.04 × 10²¹ V/m² where it is small.", "The remaining notes are on the crystal's structure and ground state.", "The magnetic order is undecided, since the lowest states are too close to rank with confidence."]}, "run_times": {"this_property": ["r²SCAN single point with electric field gradients (20 atoms, 900 k-points, spin-polarised): 76 s on 16 vCPUs (Intel Xeon).", "r²SCAN single point with electric field gradients on a coarser k-mesh as a check (20 atoms, 324 k-points, spin-polarised): 2.2 min on 4 vCPUs (Intel Xeon).", "r²SCAN single point (20 atoms, 338 k-points, spin-polarised): 1.8 min on 16 vCPUs (AMD EPYC).", "Together these used 57 vCPU-minutes."]}}